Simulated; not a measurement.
{"step": "Co(CO)3(NO)* → Co(CO)3* + NO*", "covered_by": "CO*, 4 in the cell, or 3.6 a nm²", "face": "CoSi₂(111)", "about": "Part of a network of reactions for the thermal atomic layer deposition of CoSi2 on itself. The slab was cut from the crystal at rev-vdW-DF2's lattice (a = 5.349 Å), and is 10.7 Å thick, with its lowest 50% of atoms held and Si outermost. In rev-vdW-DF2 it had the lowest surface energy of 18 endings of 9 low-index faces that aren't polar, each in its smallest cell, at chemical potentials midway between those of the film's equilibria with its two neighbouring solids. In rev-vdW-DF2's tests of this slab with Cl, CO and an adatom, a finer k-mesh than the energies' moved an energy of adsorption by up to 0.02 eV (1.6%), a wider cell (where the site was the same) by 0.01 eV (1.2%), and more held layers by 0.09 eV (7.5%), where the percentages are of those energies' mean size.", "method": "Plane-wave PAW DFT in our DFT code. rev-vdW-DF2 made the structures and vibrations, from starts that learned potentials proposed, and r²SCAN+rVV10, optB88-vdW and RPBE are single points on those structures. optB88-vdW is close kin to rev-vdW-DF2, so their agreement shows little. RPBE has no dispersion, so it binds large fragments too weakly, to the slab and to each other. A star marks what is adsorbed. Energies are electronic, with no zero-point energy unless they say so. PET-MAD ran with D3 dispersion. The slab is Co36Si72, with its lowest 54 atoms held, in a cell of 1.12 nm² by 30 Å, with a dipole correction. Its k-mesh is 2×2 shifted for structures and 3×3 shifted for energies, which are extrapolated from a Gaussian smearing of 0.2 eV. Each energy had a search for lower electronic states. rev-vdW-DF2's also tested for a magnet, and the other methods have spin only where it found one. In a bond or a structure the slab's atoms are marked (s) and the layer's (l), and z is from the slab's highest atom under the layer alone. Atoms count as bonded within 1.22 times the sum of their covalent radii plus 0.1 Å, and hollows of different stacking aren't told apart. Wavenumbers are with the slab held still, so by the reduced mass the stretch of a bond to one of its atoms is too low, by up to about half where that atom is much the lighter. The layer is held still too, so the stretch of a heavy atom's bond to one of its light atoms can be several times too low. The layer's copies are spectators, and whatever the equation names is added to them. Every structure has that same count, which stay whole on the slab but are arranged anew, and its energy is taken against the layer alone, as its own search arranged it, which needn't be the lowest way. What is added can squeeze the spectators into the rest of a small cell, which can cost more than on a wide face at this coverage. Only a metal atom that is added, bare or in a complex, may bond to spectators, and not if one of its ligands is their like. Any other bond to one counts as another species, and so as another step. Whether such a layer would form, or last at a process's temperature, isn't tested here. Each reactant and product is at its lowest found, in a cell of its own with the whole layer. But Co(CO)3(NO)* was sought by landing the free molecule, so a lower form may lie behind a barrier. A path may pass through such a form, and the values still count from the given one.", "the_layer_alone_in_rev-vdW-DF2": {"copies_by_their_bonds": {"C to 1 Co": 4}}, "search": "The learned potential PET-MAD began 18 scans and 40 guesses with the bonds half made, tried tops in 32 further arrangements of the spectators, and refined the lowest. DFT tried 2 of its lowest paths, and a lower one may exist. Moves between sites, of the spectators too, are taken to be faster than the step.", "known_errors": ["Against 15 barriers of small molecules on Ru, Rh, Ir and NiAl, derived from measurements (three are those of functionals that match molecular beams, one of them RPBE), the mean absolute error was 0.41 eV (46% of the mean size) in rev-vdW-DF2, 0.50 (55%) in r²SCAN+rVV10, 0.35 (39%) in optB88-vdW and 0.16 (18%) in RPBE. On average rev-vdW-DF2 put the 7 from the gas 0.56 eV (77%) too low, the 5 splittings on the surface 0.29 eV (31%) too low and the 3 recombinations 0.28 eV (22%) too high. In rev-vdW-DF2, 29 differences between them of over 0.2 eV (0.87 on average) were 58% off, and 86% had the right sign. So rev-vdW-DF2 missed our pass mark (0.2 eV and 25%, with differences under 50% off and 85% right in sign). RPBE met it. Trends between faces are barely tested. No measured case had a halogen, a precursor or a large ligand, or was on Mo or a silicide.", "In all 26 whole reactions that were checked against tabulated enthalpies (of metal halides, carbonyls and RuO₄), all four methods put the way from the gaseous precursor to the film too far uphill, by a mean 1.6 to 1.9 eV a molecule (47% to 57% of the mean size). Their spread doesn't show this error, and how it's shared among the steps is unknown.", "That check is of clean faces. Among spectators only two values were checked, water's binding among O on Ru and CO's barrier to burning among O on Rh (with 0.44 of a layer, against the measured 0.5), and the mean absolute error was 0.18 eV (20% of the mean size) in rev-vdW-DF2, 0.33 (37%) in r²SCAN+rVV10, 0.18 (21%) in optB88-vdW and 0.27 (30%) in RPBE. These are too few for a pass.", "A lower arrangement may exist. A fragment that is no step's reactant has seldom had such a start.", "Of 161 random states and tops on covered faces, a search twice as long from another seed found one lower by over 0.1 eV for 29 (18%), by 1.12 eV at most, and only a higher one for 25. It found one for 1 of the 2 that had none.", "In 14 random cases with no spin in the narrower cells, VASP's r²SCAN+rVV10 gave the saddles' heights over their two ends within 0.008 eV of this program's on average (1.0% of their mean size), and 0.04 eV at worst."], "outcome": "On the lowest proposed path DFT couldn't converge this step's saddle, so the barrier is only an estimate, which may be too high or too low. The top is no stationary point: DFT relaxed it with its reacting coordinates held where PET-MAD's path was highest, and with springs on any other bond within the adsorbate that was about to part. ", "in_rev-vdW-DF2": {"apart": {"Co(CO)3(NO)*": "Co to 1 Co and 1 Si; N to 1 Si"}, "at_the_top": {"bonds_to_the_slab_Å": {"N8–Si(s)": [1.82], "O9–Si(s)": [1.76]}, "own_bonds_Å": {"Co1–C2": 1.8, "C2–O3": 1.15, "Co1–C4": 1.77, "C4–O5": 1.15, "Co1–C6": 1.77, "C6–O7": 1.15, "Co1–N8": 1.86, "N8–O9": 1.4}, "bader_charge_e": -1.22, "bader_charges_e": {"Co1": 0.76, "C2": 0.98, "O3": -1.1, "C4": 1.0, "O5": -1.08, "C6": 0.97, "O7": -1.08, "N8": -0.79, "O9": -0.89}, "work_function_eV": {"the_layer_alone": 5.38, "with_it": 5.1}, "wavenumbers_cm-1": "10i 28 43 60 73 79 90 99 121 166 253 319 329 388 413 452 463 473 497 527 578 584 703 821 2006 2023 2071", "to_the_nearest_spectators_Å": ["C4–O(l) 2.85", "O9–C(l) 3.14", "O5–O(l) 3.22"]}}, "notes": ["Co(CO)3(NO)* is bound differently on the clean face (no bond to the slab), so the two faces' values are of unlike states.", "The clean face's top is no saddle.", "In RPBE the reactant lies above the free molecule at this structure, so barriers and rates from that state mean little there."], "run_times": ["a search for a fragment's layers with the learned potential PET-MAD (144 atoms): 5,457 s on 16 vCPUs (AMD EPYC).", "anneals by molecular dynamics, and relaxations with a learned potential, and not DFT (116 atoms): 148 s on one shared H100.", "relaxations with a learned potential, and not DFT (116 atoms): 1 s on one shared H100.", "rev-vdW-DF2 relaxation of a slab in our DFT code, 4 runs (116 atoms): 117 to 163 s each on 16 vCPUs (AMD EPYC).", "rev-vdW-DF2 single point on a slab in our DFT code, with a search for lower electronic states, 4 runs (116 to 125 atoms): 44 to 869 s each on 16 vCPUs (AMD EPYC, Intel Xeon).", "a search for a fragment's poses with the learned potential PET-MAD (117 atoms): 1,436 s on 16 vCPUs (AMD EPYC).", "a search for a step's saddles with the learned potential PET-MAD, 2 runs (117 to 125 atoms): 3,351 to 7,549 s each on 16 vCPUs (AMD EPYC, Intel Xeon).", "a search for a fragment's poses among spectators with the learned potential PET-MAD (125 atoms): 620 s on 16 vCPUs (AMD EPYC).", "rev-vdW-DF2 search for a saddle and its ends in our DFT code, with the learned potential PET-MAD choosing the steps (125 atoms): 7,771 s on 16 vCPUs (AMD EPYC).", "r²SCAN+rVV10 single point on a slab in our DFT code, with a search for lower electronic states, 2 runs (116 to 125 atoms): 807 to 1,036 s each on 16 vCPUs (Intel Xeon).", "optB88-vdW single point on a slab in our DFT code, with a search for lower electronic states, 2 runs (116 to 125 atoms): 160 to 202 s each on 16 vCPUs (AMD EPYC, Intel Xeon).", "RPBE single point on a slab in our DFT code, with a search for lower electronic states, 2 runs (116 to 125 atoms): 39 to 68 s each on 16 vCPUs (AMD EPYC).", "rev-vdW-DF2 force constants of an adsorbate by finite differences in our DFT code, 2 runs (125 atoms): 591 to 613 s each on 16 vCPUs (AMD EPYC)."]}